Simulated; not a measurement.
{"formula": "Sn3Sb2Se", "space_group": "P2_1/c", "property": "orbital make-up of the electronic states", "method": {"name": "r²SCAN+rVV10, with Löwdin's projections of the states", "program": "our DFT code", "known_error": "In our tests on 61 crystals, our DFT code and VASP agreed within 0.05 eV on a centre and 1 point on a share nine times in ten, but another choice of orbitals often changes a share by 10 to 60% of itself, and typically moves a centre by 0.1 eV, or by 0.3 for an early metal's d and 0.7 for a metal's p."}, "notes": ["Our DFT code projects the states on free atoms' orbitals, made orthogonal by Löwdin's method, and our own script averages over energy, so counts and shares are approximate.", "A shell's centre is the mean energy of the middle 80% of its filled states, over all its element's atoms, and its marks are the means around their 10% and 90% points. Its count includes its share of the bonds, so a formally empty shell has one too.", "Energies are from the Fermi level, and states are counted down to −17 eV. A shell may have gaps between its marks, so its centre is a mean and needn't be a level. Weight in a distant band can pull a mark far out, and the centre too.", "Densities of states are of both spins, and are converged to about 5%, except beside narrow peaks and in dips. Those at the Fermi level are averaged over about 0.1 eV, so beside a steep edge they take in its tail.", "The rest of the states lies in shells that aren't named, such as most elements' outer s, or in no orbital, as between the atoms.", "These states are calculated without spin–orbit coupling, which would split Sb 5p, Se 4p and Sn 5p."], "structure": {"cell": {"a": 6.061, "b": 12.852, "c": 8.619, "beta": 90.16}, "sites": [["Sn", "4e", 0.2287, 0.0823, 0.1197], ["Sn", "4e", 0.247, 0.7434, 0.6159], ["Sn", "4e", 0.2526, 0.0853, 0.621], ["Sb", "4e", 0.2489, 0.5828, 0.8762], ["Sb", "4e", 0.2554, 0.2505, 0.8755], ["Se", "4e", 0.2355, 0.5861, 0.3812]], "relaxed_in": "r²SCAN+rVV10", "starting_structure": "a calculated one from the Alexandria database"}, "values": {"filled_shells": {"Sn 5s": {"electrons_per_atom": 1.7, "centre_eV": -6.74, "lower_mark_eV": -10.3, "upper_mark_eV": -1.6}, "Sn 5p": {"electrons_per_atom": 2.2, "centre_eV": null, "lower_mark_eV": null, "upper_mark_eV": -0.9}, "Sb 5s": {"electrons_per_atom": 1.6, "centre_eV": -9.38, "lower_mark_eV": -11.2, "upper_mark_eV": -4.4}, "Sb 5p": {"electrons_per_atom": 3.4, "centre_eV": -3.14, "lower_mark_eV": -7.5, "upper_mark_eV": -0.8}, "Se 4p": {"electrons_per_atom": 4.5, "centre_eV": -3.36, "lower_mark_eV": -6.5, "upper_mark_eV": -1.4}}, "states_at_the_fermi_level_per_eV_per_atom": 0.44, "mean_states_per_eV_per_atom_in_ranges_from_the_fermi_level": {"−1.5 to 0 eV": 0.44, "−0.3 to 0 eV": 0.35, "0 to 0.3 eV": 0.42, "0 to 1.5 eV": 0.35}, "shares_at_the_fermi_level_percent": {"Sb 5p": 38, "Sn 5p": 29, "Sn 5s": 18, "Se 4p": 9, "Sb 5s": 3, "the rest": 3}, "states_at_the_fermi_level_per_eV_per_atom_of_its_element": {"Sn 5s": 0.15, "Sn 5p": 0.25, "Sb 5s": 0.035, "Sb 5p": 0.5, "Se 4p": 0.24}}, "ground_state": {"method": "r²SCAN+rVV10", "program": "our DFT code", "energy_above_hull_meV_per_atom": 35, "magnetic_order": "none"}, "notes_on_the_results": {"notes": ["Part of Sn 5p lies far down, among the s bands, which pull its lower mark down to −10.5 eV, and can pull its centre too, which comes out at −3.81 eV, so neither is given as a value.", "Within 1.5 eV of the Fermi level the density of states, per eV and atom and averaged over about 0.1 eV, is highest (0.59) at the lower end of that range. Within 1.5 eV of the Fermi level it is lowest (0.18) at +0.95 eV."]}, "run_times": {"this_property": ["Our DFT code, r²SCAN+rVV10 single point with density of states (24 atoms, 72 k-points, 440-point k-mesh for the density of states): 1.9 min on 16 vCPUs (AMD EPYC)."]}}